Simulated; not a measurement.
{"formula": "BaDy2O4", "space_group": "Pnma", "property": "electric field gradients and quadrupole couplings", "method": {"name": "r²SCAN", "program": "our DFT code", "known_error": "In our tests on 74 crystals, 83 quadrupole couplings of various elements lay typically 10% from the measured ones, and within 25% four times in five, though small ones can be far off."}, "notes": ["The gradients are for atoms at rest. Vzz is the tensor's principal value of largest size. A coupling is the size of eQVzz/h, for the isotope's tabulated quadrupole moment Q (Stone, IAEA, INDC(NDS)-0833, 2021). A site's number counts its element's sites in the structure's order.", "Any hyperfine field from the 4f moments of Dy is left out.", "The remaining notes are on the crystal's structure and ground state.", "Dy is calculated as trivalent, with its 4f electrons held in the core, so their moment and levels are left out. Its PAW file is pslibrary's, regenerated with an added f projector that was set by agreement with VASP.", "The gap in r²SCAN is usually too narrow, but the 4f levels that are left out, above all Pr's and Tb's, can really lie inside a wide gap, and make the real one narrower still."], "caution": "Some of these results are doubtful; see the notes after them.", "structure": {"cell": {"a": 10.405, "b": 3.453, "c": 12.108}, "sites": [["Ba", "4c", 0.2471, 0.25, 0.149], ["Dy", "4c", 0.0742, 0.25, 0.389], ["Dy", "4c", 0.0777, 0.25, 0.8908], ["O", "4c", 0.0704, 0.25, 0.5744], ["O", "4c", 0.2902, 0.25, 0.8408], ["O", "4c", 0.3841, 0.25, 0.5181], ["O", "4c", 0.4817, 0.25, 0.2828]], "relaxed_in": "r²SCAN", "starting_structure": "a calculated one from the Materials Project"}, "values": {"sites": {"Ba": {"Vzz_1e21_V_per_m2": -10.1, "asymmetry": 0.32, "isotope": "137Ba", "quadrupole_coupling_size_MHz": 57.4, "highest_NQR_line_MHz": 29.2}, "Dy1": {"Vzz_1e21_V_per_m2": null}, "Dy2": {"Vzz_1e21_V_per_m2": null}, "O1": {"Vzz_1e21_V_per_m2": -1.24, "asymmetry": 0.33, "Vzz_axis": "along c (towards a neighbouring Dy)", "isotope": "17O", "quadrupole_coupling_size_MHz": 0.768, "highest_NQR_line_MHz": 0.226}, "O2": {"Vzz_1e21_V_per_m2": 1.63, "asymmetry": 0.85, "Vzz_axis": "along c", "isotope": "17O", "quadrupole_coupling_size_MHz": 1.01, "highest_NQR_line_MHz": 0.274}, "O3": {"Vzz_1e21_V_per_m2": 0.28, "asymmetry": 0.98, "isotope": "17O", "quadrupole_coupling_size_MHz": 0.171, "highest_NQR_line_MHz": 0.045}, "O4": {"Vzz_1e21_V_per_m2": 1.88, "asymmetry": 0.26, "Vzz_axis": "at 89° to its shortest bond (to Dy)", "isotope": "17O", "quadrupole_coupling_size_MHz": 1.16, "highest_NQR_line_MHz": 0.344}}}, "ground_state": {"method": "r²SCAN", "program": "our DFT code", "energy_above_hull_meV_per_atom": 0, "magnetic_order_without_4f_moments": "none"}, "notes_on_the_results": {"notes": ["In 10²¹ V/m², Vzz comes out as +13.1 (asymmetry 0.05) at Dy1 and +9.26 (asymmetry 0.96) at Dy2. That isn't given as a value, since the 4f electrons are frozen as a round shell, which leaves out their own gradient.", "By Löwdin's projections, O1's p orbital along the axis of Vzz holds 1.68 electrons, and the two across it 1.66 each on average; O2's p orbital along the axis of Vzz holds 1.66 electrons, and the two across it 1.67 each on average; O4's p orbital along the axis of Vzz holds 1.65 electrons, and the two across it 1.67 each on average. These counts move charge from anions to cations, so they compare only between sites with like neighbours, and to about 0.03 electron. In our tests an imbalance of under 0.2 electron followed the gradient poorly.", "Where the asymmetry is near 1, Vzz's sign and axis say little.", "The remaining notes are on the crystal's structure and ground state.", "Learned potentials relaxed some other structures of this formula and put them higher, and DFT didn't calculate them, so one may still be lower."]}, "run_times": {"this_property": ["Our DFT code, r²SCAN single point with electric field gradients (28 atoms, 108 k-points): 14 s on 16 vCPUs (AMD EPYC).", "Our DFT code, r²SCAN single point (28 atoms, 108 k-points): 17 s on 16 vCPUs (AMD EPYC).", "Together these used 8.3 vCPU-minutes."]}}